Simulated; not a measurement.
{"formula": "RbAg2MoBr8", "space_group": "P-1", "property": "orbital make-up of the electronic states", "method": {"name": "r²SCAN+U+rVV10 (U = 2.7 eV on Mo), with Löwdin's projections of the states", "program": "our DFT code", "known_error": "In our tests on eleven compounds of Cr to Ni, VASP's U, which acts on other orbitals than our DFT code's, gave the d states 1 to 9 points more of the valence edge, in one made the lowest empty state another band's, and moved the d states' centre up by up to 0.4 eV and the anion's p down by up to 0.6 in the five where those were compared, while another choice of orbitals often changes a share by 10 to 60% of itself."}, "notes": ["Our DFT code projects the states on free atoms' orbitals, made orthogonal by Löwdin's method, and our own script averages over energy, so counts and shares are approximate.", "A shell's centre is the mean energy of the middle 80% of its filled states, over all its element's atoms, and its marks are the means around their 10% and 90% points. Its count includes its share of the bonds, so a formally empty shell has one too.", "Energies are from the Fermi level, and states are counted down to −12 eV, or −17 for Rb 4p, Mo 4d and Br 4p. A shell may have gaps between its marks, so its centre is a mean and needn't be a level. Weight in a distant band can pull a mark far out, and the centre too.", "The U lowers the filled states of the shell that it acts on and raises the empty ones, so these figures depend on its size.", "Densities of states are of both spins, and are converged to about 5%, except beside narrow peaks and in dips. Those at the Fermi level are averaged over about 0.1 eV, so beside a steep edge they take in its tail.", "The empty d shell of Rb isn't projected on, though those of Ca, Sr and Ba are. So the other atoms' figures take in part of that weight, and can read up to about a fifth higher than they would beside one of those three.", "The rest of the states lies in shells that aren't named, such as most elements' outer s, or in no orbital, as between the atoms. Most metals' empty p shells aren't projected on, so their neighbours' counts and shares take in part of that weight.", "These states are calculated without spin–orbit coupling, which would split Br 4p and Rb 4p.", "The remaining notes are on the crystal's structure and ground state.", "r²SCAN+U+rVV10 can choose the wrong magnetic order, or give one to a crystal that really has none."], "caution": "The crystal's structure or ground state is in some doubt; see the notes after the results.", "structure": {"cell": {"a": 6.817, "b": 6.326, "c": 8.276, "alpha": 78.01, "beta": 84.77, "gamma": 84.9}, "sites": [["Rb", "1a", 0, 0, 0], ["Ag", "2i", 0.4548, 0.5072, 0.7562], ["Mo", "1g", 0, 0.5, 0.5], ["Br", "2i", 0.0373, 0.567, 0.793], ["Br", "2i", 0.1687, 0.845, 0.3763], ["Br", "2i", 0.3432, 0.2785, 0.5239], ["Br", "2i", 0.4976, 0.2181, 0.047]], "relaxed_in": "r²SCAN+U+rVV10 (U = 2.7 eV on Mo)", "starting_structure": "a calculated one from the Alexandria database"}, "values": {"filled_shells": {"Rb 4p": {"electrons_per_atom": 6.0, "centre_eV": -9.7, "lower_mark_eV": -9.8, "upper_mark_eV": -9.6}, "Ag 4d": {"electrons_per_atom": 9.8, "centre_eV": -2.86, "lower_mark_eV": -4.0, "upper_mark_eV": -1.2}, "Mo 4d": {"electrons_per_atom": 4.6, "centre_eV": -2.92, "lower_mark_eV": null, "upper_mark_eV": -0.6}, "Br 4p": {"electrons_per_atom": 5.4, "centre_eV": -2.25, "lower_mark_eV": -4.1, "upper_mark_eV": -0.6}}, "states_at_the_fermi_level_per_eV_per_atom": 0.44, "mean_states_per_eV_per_atom_in_ranges_from_the_fermi_level": {"−1.5 to 0 eV": 1.09, "−0.3 to 0 eV": 0.46, "0 to 0.3 eV": 0.42, "0 to 1.5 eV": 0.11}, "shares_at_the_fermi_level_percent": {"Br 4p": 71, "Ag 4d": 16, "Mo 4d": 11, "the rest": 2}, "states_at_the_fermi_level_per_eV_per_atom_of_its_element": {"Ag 4d": 0.43, "Mo 4d": 0.58, "Br 4p": 0.48}}, "ground_state": {"method": "r²SCAN+U+rVV10", "program": "our DFT code", "energy_above_hull_meV_per_atom": 71, "magnetic_order": "ferromagnetic", "kind_of_order_is_decided_in_this_method": false}, "notes_on_the_results": {"notes": ["Part of Mo 4d lies far down, among the s bands, which pull its lower mark down to −6.1 eV, so that isn't given as a value.", "Within 1.5 eV of the Fermi level the density of states, per eV and atom and averaged over about 0.1 eV, is highest (1.43) at −1.30 eV. Within 1.5 eV of the Fermi level it is lowest (0.000) at the upper end of that range.", "The remaining notes are on the crystal's structure and ground state.", "The crystal's relaxation moved far from the starting structure.", "Started from a learned potential's guess instead, DFT relaxes the crystal into another form, with space group P-1 and 30.44 Å³ per atom, which is 13 meV per atom lower, and which the energy above the hull doesn't count.", "The magnetic order is undecided, since the lowest states are too close to rank with confidence.", "The electrons with a U may settle in several states, and this is the lowest that a search found in this cell.", "The crystal comes out as a metal with its U, which suits insulators: a U favours moments, and an order of charges or orbitals that would open a gap can be missed."]}, "run_times": {"this_property": ["Our DFT code, r²SCAN+U+rVV10 single point with density of states (12 atoms, 180 k-points, 880-point k-mesh for the density of states, spin-polarised): 5.1 min on 16 vCPUs (Intel Xeon)."]}}